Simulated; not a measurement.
{"material": "HfO2 with Al on 12.5% of the cation sites and compensating vacancies on 3.12% of the O sites, with the dopants filling adjacent cation planes in turn, normal to the polar phase's c axis, stress-free", "series": ["HfO2 with 4 Al on cation sites and 2 anion vacancies, in a cell of 32 formula units, stress-free: the dopants' arrangement changes", "HfO2 with 2n Al on cation sites and n anion vacancies, in a cell of 32 formula units, with the dopants filling adjacent cation planes in turn, normal to the polar phase's c axis, stress-free: the number n changes", "HfO2 with 4 X on cation sites and 2 anion vacancies, in a cell of 32 formula units, with the dopants filling adjacent cation planes in turn, normal to the polar phase's c axis, stress-free: the element X changes"], "method": "Plane-wave PAW DFT in our DFT code, with static nuclei, in a neutral periodic cell of 32 formula units, Hf28Al4O62. Structures were searched with the learned potential PET-MAD, which also proposed the steps, and relaxed on r²SCAN+rVV10's forces at the k-point (¼, ¼, ¼). Values in r²SCAN, PBEsol and LDA are each relaxed again in that functional, on its own lattice, and HSE06's are single points on the r²SCAN+rVV10 structures. Energies, gaps and charges are taken on four k-points that include Γ, after a search for lower electronic states, which also tries spin in the main method, and in the others if the gap is narrow. A gap is between the last filled and the first empty level there, a defect's included. The smooth cutoff is centred at 570 eV, or 510 eV in HSE06. The cell's edges are free and its angles held, but for the monoclinic phase's own. The polar phase's long axis is a, its polar and spacer layers alternate along b, and its polar axis is c. Space groups are those of the pure oxides. Each phase was tested for a plateau by relaxing its atoms further, towards 0.001 eV/Å, and then its cell if they moved, and any fall of over 0.5 meV per formula unit was kept. Coordinations are Hoppe's effective ones, with their weighted bond lengths. PET-MAD tried each compensating vacancy or guest anion on each site in turn, separately in each stress-free phase. With several such vacancies that reaches only a few of their arrangements, so a phase's lowest one may lie several to tens of meV per formula unit under the one that is given. The search for the tetragonal phase leans against forms in which Hf and Zr lose their eighth bond, and of two searches for a sevenfold phase, one that keeps it whole is preferred to one that half collapses. Two cells' levels are lined up by the mean electrostatic potential at their O atoms. There is no vibrational, surface or interface energy.", "known_errors": ["The checks against measurements give mean differences, for r²SCAN+rVV10 unless another method is named. Our marks were set beforehand. A value's is in brackets, and changes between compositions or stresses have to be within 50% of their size, with 80% going the right way.", "The polar phase's lattice constants, against measured ones of HfO2 with Ce, Y or Zr and of ZrO2: 0.6% off on 16 values (mark 1%). This met our marks.", "The HSE06 gap, against a film of Hf0.5Zr0.5O2: 6% too high on 1 value (mark 10%). This met our marks.", "The tetragonal phase's energy over the monoclinic's at 0 K, against the heats of that change in hot HfO2 and ZrO2: 28% too high on 2 values (mark 30%); the change is 98% off. This missed our marks.", "Whether the dopants with which one lab found a high remanent polarisation (Y, La, Sr, Ba, Nd, Sm and Er) favour polar over monoclinic HfO2, at 6.25%, more than those with a low one (Al, Ga, In, Mg, Co and Ni): 42 of 42 pairs go the right way. This met our marks. The order within either group wasn't tested.", "Which way HfO2's phases move with more Y, Sr, Ba, Mg or Ce, against experiment: 5 of 6 go the right way. This met our marks. The wrong one is Mg's.", "Other dopants weren't checked, nor the effects of vacancies or strain.", "VASP's r²SCAN+rVV10 differs by 6% on 23 energies (of 36 meV per formula unit on average).", "In undoped crystals, on 33 energies (of 47 meV per formula unit on average), the differences from the RPA are 6% for r²SCAN+rVV10, 33% for r²SCAN, 13% for PBEsol, 35% for LDA and 50% for HSE06.", "A doped cell's stress-free phases are searched twice, the second time harder. So a lower form may remain.", "Another quasi-random arrangement of the dopants changed 84 energies between phases by 24% on average, and 28 meV per formula unit at most."], "doubts": ["Some of these results are doubtful; see the notes after them."], "energy_over_the_polar_phase_meV_per_formula_unit": {"monoclinic (P2₁/c)": {"r²SCAN+rVV10": -25.8, "r²SCAN": -41.0, "PBEsol": -38.2, "LDA": -25.0, "HSE06": -49.8, "methods_agree_on_the_sign": "yes"}, "antipolar orthorhombic (Pbca)": {"r²SCAN+rVV10": 11.4, "r²SCAN": 20.2, "PBEsol": 11.6, "LDA": 8.1, "HSE06": 26.2, "methods_agree_on_the_sign": "yes"}, "tetragonal (P4₂/nmc)": {"r²SCAN+rVV10": 5.2, "r²SCAN": 2.2, "PBEsol": 4.5, "LDA": 6.1, "HSE06": -0.9, "methods_agree_on_the_sign": "too close to tell"}, "non-polar orthorhombic (Pbcn)": {"r²SCAN+rVV10": 44.3, "r²SCAN": 11.3, "PBEsol": 44.7, "HSE06": -4.9, "methods_agree_on_the_sign": "no among these, but there is no value in LDA"}}, "lowest_of_these": {"r²SCAN+rVV10": "monoclinic", "r²SCAN": "monoclinic", "PBEsol": "monoclinic", "LDA": "monoclinic", "HSE06": "monoclinic"}, "changes": {"from": "HfO2 with Al on 12.5% of the cation sites and compensating vacancies on 3.12% of the O sites, stress-free", "the polar phase's own energy, in meV per formula unit": {"r²SCAN+rVV10": -47.1, "r²SCAN": -44.7, "PBEsol": -43.7, "LDA": -48.7, "HSE06": -46.6, "methods_agree_on_the_sign": "yes"}, "the monoclinic (P2₁/c) phase's energy over the polar phase's, in meV per formula unit": {"r²SCAN+rVV10": 27.1, "r²SCAN": 18.0, "PBEsol": 26.0, "LDA": 34.8, "HSE06": 11.4, "methods_agree_on_the_sign": "yes", "note": "In the other case a lower cell wasn't counted."}, "the antipolar orthorhombic (Pbca) phase's energy over the polar phase's, in meV per formula unit": {"r²SCAN+rVV10": 15.1, "r²SCAN": 13.0, "PBEsol": 14.3, "LDA": 17.0, "HSE06": 13.3, "methods_agree_on_the_sign": "yes", "note": "In the other case a lower cell wasn't counted."}, "the tetragonal (P4₂/nmc) phase's energy over the polar phase's, in meV per formula unit": {"r²SCAN+rVV10": 52.6, "r²SCAN": 49.9, "PBEsol": 50.2, "LDA": 57.6, "HSE06": 51.7, "methods_agree_on_the_sign": "yes", "note": "In the other case the tetragonal cell has lost many of its eighth bonds, and a lower cell wasn't counted."}, "the non-polar orthorhombic (Pbcn) phase's energy over the polar phase's, in meV per formula unit": {"r²SCAN+rVV10": 27.3, "r²SCAN": 26.5, "PBEsol": 27.7, "HSE06": 29.3, "methods_agree_on_the_sign": "yes among these, but there is no value in LDA", "note": "In the other case a lower cell wasn't counted. Its record lists a further doubt on this."}, "the polar phase's gap, in eV": {"r²SCAN+rVV10": 0.06, "r²SCAN": 0.01, "PBEsol": 0.07, "LDA": 0.13, "HSE06": 0.1, "methods_agree_on_the_sign": "too close to tell", "note": "In the other case a lower cell wasn't counted."}, "the polar phase's last filled and first empty levels, in eV": {"HSE06": [0.06, 0.16]}}, "phases": {"polar orthorhombic (Pca2₁)": {"search": "PET-MAD relaxed 291 starts, of which 173 kept this phase, and r²SCAN+rVV10 refined 6.", "r²SCAN+rVV10": {"a_b_c_A": [5.218, 4.991, 5.015], "volume_per_cation_site_A3": 32.65, "by_element": {"Al": {"coordination": 4.5, "bond_A": 1.849, "bader_charge_e": 2.58}, "Hf": {"coordination": 6.5, "bond_A": 2.12, "bader_charge_e": 2.73}, "O": {"coordination": 3.1, "bond_A": 2.077, "bader_charge_e": -1.4}}, "mean_anion_shifts_from_fluorite_A": {"tetragonal_along_a": 0.361, "polar_along_c": 0.21, "antipolar_along_c": 0.243}, "rms_shift_from_the_pure_phase_A": 0.21}, "r²SCAN": {"a_b_c_A": [5.244, 5.002, 5.029]}, "PBEsol": {"a_b_c_A": [5.213, 4.992, 5.015]}, "LDA": {"a_b_c_A": [5.158, 4.953, 4.97]}, "gap_eV": {"r²SCAN+rVV10": 4.41, "r²SCAN": 4.44, "PBEsol": 3.94, "LDA": 3.94, "HSE06": 5.61}, "lowest_sites_found": [{"what": "anion vacancy", "bonded_sites": ["Al", "Al", "Hf"], "nearest_dopant_A": 2.0, "nearest_vacancy_A": 5.0}, {"what": "anion vacancy", "bonded_sites": ["Al", "Al", "Hf"], "nearest_dopant_A": 2.0, "nearest_vacancy_A": 5.0}]}, "monoclinic (P2₁/c)": {"search": "PET-MAD relaxed 171 starts, of which 171 kept this phase, and r²SCAN+rVV10 refined 11.", "r²SCAN+rVV10": {"a_b_c_A": [5.295, 5.104, 5.067], "angles_deg": [90.0, 90.0, 99.7], "volume_per_cation_site_A3": 33.74, "by_element": {"Al": {"coordination": 4.8, "bond_A": 1.871, "bader_charge_e": 2.59}, "Hf": {"coordination": 6.4, "bond_A": 2.111, "bader_charge_e": 2.72}, "O": {"coordination": 3.2, "bond_A": 2.075, "bader_charge_e": -1.4}}}, "r²SCAN": {"a_b_c_A": [5.311, 5.117, 5.08], "angles_deg": [90.0, 90.0, 99.8]}, "PBEsol": {"a_b_c_A": [5.287, 5.104, 5.08], "angles_deg": [90.0, 90.0, 100.0]}, "LDA": {"a_b_c_A": [5.235, 5.059, 5.041], "angles_deg": [90.0, 90.0, 100.0]}, "gap_eV": {"r²SCAN+rVV10": 4.73, "r²SCAN": 4.78, "PBEsol": 4.17, "LDA": 4.1, "HSE06": 5.91}, "last_filled_and_first_empty_levels'_shifts_from_the_polar_phase_eV": {"HSE06": [-0.08, 0.22]}, "lowest_sites_found": [{"what": "anion vacancy", "bonded_sites": ["Al", "Hf", "Hf"], "nearest_dopant_A": 2.1, "nearest_vacancy_A": 5.1}, {"what": "anion vacancy", "bonded_sites": ["Al", "Al", "Hf"], "nearest_dopant_A": 2.1, "nearest_vacancy_A": 5.1}]}, "antipolar orthorhombic (Pbca)": {"search": "PET-MAD relaxed 171 starts, of which 170 kept this phase, and r²SCAN+rVV10 refined 13.", "r²SCAN+rVV10": {"a_b_c_A": [5.17, 4.959, 5.002], "volume_per_cation_site_A3": 32.06, "by_element": {"Al": {"coordination": 5.2, "bond_A": 1.918, "bader_charge_e": 2.59}, "Hf": {"coordination": 6.7, "bond_A": 2.125, "bader_charge_e": 2.72}, "O": {"coordination": 3.3, "bond_A": 2.093, "bader_charge_e": -1.4}}}, "r²SCAN": {"a_b_c_A": [5.186, 4.976, 5.018]}, "PBEsol": {"a_b_c_A": [5.171, 4.961, 5.002]}, "LDA": {"a_b_c_A": [5.127, 4.918, 4.957]}, "gap_eV": {"r²SCAN+rVV10": 4.55, "r²SCAN": 4.61, "PBEsol": 4.01, "LDA": 3.99, "HSE06": 5.7}, "last_filled_and_first_empty_levels'_shifts_from_the_polar_phase_eV": {"HSE06": [0.01, 0.09]}, "lowest_sites_found": [{"what": "anion vacancy", "bonded_sites": ["Al", "Al", "Hf"], "nearest_dopant_A": 2.0, "nearest_vacancy_A": 3.1}, {"what": "anion vacancy", "bonded_sites": ["Al", "Al", "Hf", "Hf"], "nearest_dopant_A": 2.1, "nearest_vacancy_A": 3.1}]}, "tetragonal (P4₂/nmc)": {"search": "PET-MAD relaxed 187 starts, of which 178 kept this phase, and r²SCAN+rVV10 refined 17.", "r²SCAN+rVV10": {"a_b_c_A": [5.185, 5.052, 5.013], "volume_per_cation_site_A3": 32.83, "by_element": {"Al": {"coordination": 4.5, "bond_A": 1.823, "bader_charge_e": 2.58}, "Hf": {"coordination": 6.4, "bond_A": 2.12, "bader_charge_e": 2.73}, "O": {"coordination": 3.0, "bond_A": 2.068, "bader_charge_e": -1.4}}, "rms_shift_from_the_pure_phase_A": 0.35, "share_of_Hf_and_Zr_with_eight_bonds_of_those_that_vacancies_allow": 0.62}, "r²SCAN": {"a_b_c_A": [5.212, 5.069, 5.027]}, "PBEsol": {"a_b_c_A": [5.183, 5.059, 5.016]}, "LDA": {"a_b_c_A": [5.12, 5.009, 4.973]}, "gap_eV": {"r²SCAN+rVV10": 4.79, "r²SCAN": 4.84, "PBEsol": 4.3, "LDA": 4.27, "HSE06": 5.99}, "last_filled_and_first_empty_levels'_shifts_from_the_polar_phase_eV": {"HSE06": [-0.1, 0.28]}, "lowest_sites_found": [{"what": "anion vacancy", "bonded_sites": ["Al", "Al", "Hf", "Hf"], "nearest_dopant_A": 2.1, "nearest_vacancy_A": 3.6}, {"what": "anion vacancy", "bonded_sites": ["Al", "Al", "Hf", "Hf"], "nearest_dopant_A": 2.1, "nearest_vacancy_A": 3.6}]}, "non-polar orthorhombic (Pbcn)": {"search": "PET-MAD relaxed 235 starts, of which 184 kept this phase, and r²SCAN+rVV10 refined 5.", "r²SCAN+rVV10": {"a_b_c_A": [5.615, 4.891, 5.118], "volume_per_cation_site_A3": 35.14, "by_element": {"Al": {"coordination": 4.8, "bond_A": 1.86, "bader_charge_e": 2.59}, "Hf": {"coordination": 5.7, "bond_A": 2.076, "bader_charge_e": 2.73}, "O": {"coordination": 2.8, "bond_A": 2.042, "bader_charge_e": -1.4}}}, "r²SCAN": {"a_b_c_A": [5.661, 4.885, 5.142]}, "PBEsol": {"a_b_c_A": [5.623, 4.894, 5.12]}, "gap_eV": {"r²SCAN+rVV10": 4.36, "r²SCAN": 4.43, "PBEsol": 3.96, "HSE06": 5.56}, "last_filled_and_first_empty_levels'_shifts_from_the_polar_phase_eV": {"HSE06": [-0.3, -0.34]}, "lowest_sites_found": [{"what": "anion vacancy", "bonded_sites": ["Al", "Al", "Hf"], "nearest_dopant_A": 2.0, "nearest_vacancy_A": 2.9}, {"what": "anion vacancy", "bonded_sites": ["Al", "Al", "Hf"], "nearest_dopant_A": 2.0, "nearest_vacancy_A": 2.9}]}}, "r²SCAN+rVV10_structure_of_the_polar_phase": {"cell_A": [[10.436, 0.0, 0.0], [0.0, 9.983, 0.0], [0.0, 0.0, 10.029]], "fractional_positions": {"Al": "0.0589 0.0297 0.0328; 0.4935 0.5016 0.0074; 0.8045 0.2229 0.0220; 0.7512 0.7457 0.0147", "Hf": "0.0126 0.0092 0.4984; 0.9930 0.2427 0.2509; 0.9674 0.2387 0.7526; 0.0037 0.5105 0.9985; 0.0127 0.5068 0.4953; 0.9837 0.7445 0.2446; 0.9786 0.7385 0.7374; 0.2463 0.0021 0.2594; 0.2233 0.0089 0.7527; 0.2675 0.2522 0.0004; 0.2643 0.2403 0.4993; 0.2346 0.5127 0.2460; 0.2247 0.5071 0.7470; 0.2565 0.7454 0.9950; 0.2693 0.7411 0.4996; 0.5185 0.0049 0.9998; 0.5163 0.0079 0.4939; 0.4940 0.2523 0.2444; 0.4771 0.2416 0.7469; 0.5173 0.5065 0.4994; 0.4883 0.7377 0.2398; 0.4825 0.7335 0.7585; 0.7424 0.0052 0.2363; 0.7245 0.0076 0.7499; 0.7623 0.2395 0.4908; 0.7342 0.5079 0.2371; 0.7351 0.5110 0.7521; 0.7613 0.7440 0.4969", "O": "0.1577 0.1414 0.1339; 0.1186 0.1436 0.3792; 0.1280 0.1467 0.6306; 0.0936 0.1485 0.8908; 0.0709 0.4062 0.1669; 0.1793 0.4090 0.4239; 0.0564 0.4096 0.6787; 0.1690 0.4093 0.9234; 0.1307 0.6461 0.1218; 0.1164 0.6459 0.3718; 0.1286 0.6453 0.6214; 0.0952 0.6466 0.8742; 0.0732 0.9139 0.1816; 0.1828 0.9102 0.4346; 0.0595 0.9097 0.6781; 0.1524 0.9091 0.9320; 0.4029 0.1142 0.1248; 0.3703 0.1104 0.3747; 0.3786 0.1030 0.6239; 0.3463 0.1116 0.8774; 0.3224 0.3462 0.1792; 0.4318 0.3421 0.4253; 0.3122 0.3437 0.6744; 0.4329 0.3526 0.9252; 0.3856 0.6019 0.1118; 0.3680 0.6051 0.3687; 0.3850 0.6060 0.6216; 0.3419 0.6166 0.8666; 0.3210 0.8397 0.1712; 0.4279 0.8437 0.4174; 0.3115 0.8393 0.6826; 0.4249 0.8434 0.9262; 0.6644 0.1394 0.1001; 0.6191 0.1415 0.3603; 0.6300 0.1421 0.6143; 0.5887 0.1218 0.8573; 0.5736 0.4127 0.1469; 0.6758 0.4027 0.4096; 0.5720 0.4032 0.6740; 0.6398 0.6575 0.1205; 0.6148 0.6426 0.3735; 0.6370 0.6425 0.6303; 0.5905 0.5804 0.8797; 0.5723 0.9116 0.1782; 0.6835 0.9082 0.4175; 0.5627 0.8986 0.6665; 0.6815 0.8818 0.9191; 0.9167 0.1098 0.1068; 0.8690 0.1039 0.3652; 0.8791 0.1058 0.6204; 0.8342 0.1285 0.8687; 0.8226 0.3341 0.1724; 0.9310 0.3399 0.4231; 0.8099 0.3453 0.6645; 0.8780 0.3719 0.9168; 0.8827 0.6022 0.1270; 0.8633 0.6061 0.3741; 0.8803 0.6020 0.6264; 0.8446 0.6568 0.8823; 0.8288 0.8455 0.1466; 0.9302 0.8412 0.4219; 0.8182 0.8450 0.6718"}}, "notes_on_the_results": {"doubts": ["The cell that is listed as tetragonal is so only on average. It has distorted with the cell's own period, and only 62% of the Hf and Zr that could have eight bonds keep them. An undistorted tetragonal phase would lie higher.", "In LDA, the Pbcn phase relaxed to a structure nearer to the tetragonal phase. It ended 0.23 Å rms from the pure tetragonal phase, with 1 atom over 0.7 Å from its sites, and 14% of the way to the polar phase."]}, "run_times": ["one phase's search with PET-MAD, and its r²SCAN+rVV10 relaxations in our DFT code, 10 runs (94 atoms): 500 to 4,273 s each on 8 vCPUs (AMD EPYC, Intel Xeon).", "tighter r²SCAN+rVV10 relaxations of the phases in our DFT code, 5 runs (94 atoms): 53 to 289 s each on 8 vCPUs (AMD EPYC, Intel Xeon).", "r²SCAN+rVV10 single points in our DFT code, with a search for lower electronic states and Bader charges (94 atoms): 4,057 s on 8 vCPUs (Intel Xeon).", "the phases, bands and saddle relaxed again in r²SCAN, in our DFT code, with steps from PET-MAD (94 atoms): 2,126 s on 8 vCPUs (AMD EPYC).", "tighter r²SCAN relaxations of the phases in our DFT code (94 atoms): 502 s on 8 vCPUs (Intel Xeon).", "r²SCAN single points in our DFT code, with a search for lower electronic states (94 atoms): 1,730 s on 8 vCPUs (Intel Xeon).", "the phases, bands and saddle relaxed again in PBEsol, in our DFT code, with steps from PET-MAD (94 atoms): 1,118 s on 8 vCPUs (AMD EPYC).", "tighter PBEsol relaxations of the phases in our DFT code (94 atoms): 191 s on 8 vCPUs (AMD EPYC).", "PBEsol single points in our DFT code, with a search for lower electronic states (94 atoms): 279 s on 8 vCPUs (AMD EPYC).", "the phases, bands and saddle relaxed again in LDA, in our DFT code, with steps from PET-MAD (94 atoms): 1,818 s on 8 vCPUs (Intel Xeon).", "tighter LDA relaxations of the phases in our DFT code (94 atoms): 436 s on 8 vCPUs (Intel Xeon).", "LDA single points in our DFT code, with a search for lower electronic states (94 atoms): 401 s on 8 vCPUs (Intel Xeon).", "HSE06 single points in our DFT code, with a search for lower electronic states (94 atoms): 4,725 s on 16 vCPUs (AMD EPYC).", "HSE06 single points in our DFT code, with a search for lower electronic states (94 atoms): 14 s on one H100."]}